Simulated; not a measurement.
{"formula": "ZrCoGe2", "space_group": "P4/nmm", "property": "relaxed structure and formation energy", "method": {"name": "r²SCAN", "program": "dft", "known_error": "On magnetic metals in our tests, it missed measured formation enthalpies by 0.08 eV per atom and volumes by 2% on average. Its competing phases and elements may have used any of our builds. Put on one zero, their energies agreed within 0.13 meV per atom in nine of ten, but about one magnetic run in fifty ended in another state."}, "notes": ["A learned potential took the relaxation's first steps, and DFT finished it. No distortion of lower symmetry was looked for, except any that an order of spins or orbitals brings, so the crystal may be unstable against one.", "The hull is built from a list of measured and predicted phases of these elements, in the same method. Most of those were relaxed by a learned potential and then loosely by DFT, which in a few left the potential's cell as it was.", "In our tests the cohesive energies of 22 transition metals missed by 0.4 eV per atom on average, and a compound carries its elements' errors in proportion.", "The states at the Fermi level are averaged over about 0.1 eV.", "A label such as Ge1 counts that element's sites, in the structure's order.", "The formation energy is relative to ω-Zr (lower in r²SCAN than its usual form), ferromagnetic fcc Co (lower in r²SCAN than its usual form) and diamond Ge.", "Our list of phases has no other structure of this formula, so none was compared.", "r²SCAN puts the magnetic metals Cr, Fe and Co too low in energy beside many of their compounds, so one that has been made can seem unstable, most of all where that element is among its competing phases. In our tests, the formation energies of CoSb, Co₂P, Zr₂Co, HfCo₂, FeGe, FeSi and Cr₃Si lay about 0.1 to 0.2 eV per atom above measured ones, but those of Pt's alloys with Cr or Fe (CrPt₃, FePt, FePt₃ and Fe₃Pt) lay about as far below.", "r²SCAN can give a metal moments that are too large, or that the real one lacks, and can choose the wrong order."], "values": {"formation_energy_eV_per_atom": -0.503, "energy_above_hull_meV_per_atom": 23, "cohesive_energy_eV_per_atom": 5.05, "band_gap_eV": 0.0, "states_at_fermi_level_per_eV_per_atom": 0.43, "unenhanced_sommerfeld_coefficient_mJ_per_K2_per_mol_of_atoms": 1.01, "density_g_per_cm3": 7.59, "volume_Å3_per_atom": 16.15, "magnetic_order": "antiferromagnetic", "kind_of_order_is_decided_in_this_method": true, "net_moment_μB_per_formula_unit": 0.0, "dimensions_of_bonding": 3, "is_polar": false, "nearest_neighbours_Å": {"Co–Ge": 2.36, "Ge–Ge": 2.68, "Zr–Ge": 2.83}, "neighbours": {"Zr": "8 Ge (4 at 2.83 and 4 at 2.91 Å) and 4 Co at 2.96 Å [distorted cuboctahedron]", "Co": "4 Ge at 2.36 Å, 4 Co at 2.68 Å and 4 Zr at 2.96 Å [distorted cuboctahedron]", "Ge1": "4 Ge at 2.68 Å and 4 Zr at 2.91 Å", "Ge2": "4 Co at 2.36 Å and 4 Zr at 2.83 Å"}, "shortest_distances_of_other_pairs_Å": {"Zr–Zr": 3.8}, "lowest_mixture_of_other_formulas": [{"formula": "Zr4Co7Ge6", "space_group": "Im-3m", "share_of_atoms": 0.607, "formation_energy_eV_per_atom": -0.535, "structure_is_from": "the Materials Project"}, {"formula": "ZrGe2", "space_group": "Cmcm", "share_of_atoms": 0.321, "formation_energy_eV_per_atom": -0.625, "structure_is_from": "the Materials Project"}, {"formula": "Ge", "share_of_atoms": 0.071}], "energy_above_that_mixture_meV_per_atom": 23}, "structure": {"origin_choice": 2, "cell": {"a": 3.796, "c": 8.966}, "sites": [["Zr", "2c", 0.25, 0.25, 0.2539], ["Co", "2a", 0.75, 0.25, 0], ["Ge", "2b", 0.75, 0.25, 0.5], ["Ge", "2c", 0.25, 0.25, 0.8445]], "relaxed_in": "r²SCAN", "before_relaxation": {"source": "a calculated one from the Alexandria database", "space_group": "P4/nmm", "origin_choice": 2, "cell": {"a": 3.818, "c": 8.94}, "sites": [["Zr", "2c", 0.25, 0.25, 0.2522], ["Co", "2a", 0.75, 0.25, 0], ["Ge", "2b", 0.75, 0.25, 0.5], ["Ge", "2c", 0.25, 0.25, 0.8425]]}}, "notes_on_the_results": {"notes": ["The relaxed crystal is itself among the listed phases, one from Alexandria."]}, "run_times": {"relaxation_and_ground_state": ["The learned potential PET-OMat, first guess at the structure, which DFT may not use (8 atoms): 11 s on 4 vCPUs (AMD EPYC).", "r²SCAN single point, 9 runs: from 6 s (8 atoms, 256 k-points, light settings) to 30 s (16 atoms, 128 k-points, spin-polarised, light settings) on 4 vCPUs, summing to 2.1 min.", "r²SCAN single point, 7 runs (spin-polarised): from 12 s (16 atoms, 128 k-points, light settings) to 34 s (16 atoms, 336 k-points) on 16 vCPUs (AMD EPYC), summing to 2.5 min.", "r²SCAN relaxation, 2 runs (8 atoms, 294 k-points): 12 s (5 steps) and 17 s (7 steps) on 4 vCPUs (AMD EPYC).", "r²SCAN relaxation, 4 runs (16 atoms, spin-polarised): from 30 s (150 k-points, 5 steps) to 49 s (336 k-points, 4 steps) on 16 vCPUs (AMD EPYC), summing to 2.5 min.", "r²SCAN single point with band energies (16 atoms, 324 k-points, bands at 111 k-points, spin-polarised): 40 s on 16 vCPUs (AMD EPYC).", "Together these used 1.7 vCPU-hours."]}}